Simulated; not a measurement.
{"material": "A free film of monoclinic (P2₁/c) HfO2 with (010) faces, 6 layers of cations thick, at +3% biaxial strain, bare", "series": ["A free film of monoclinic (P2₁/c) HfO2 with (010) faces, 6 layers of cations thick, bare. What changes is the strain.", "A free film of HfO2 with faces that come from the fluorite cube's {100}, 6 layers of cations thick, at +3% biaxial strain, bare. What changes is the phase and its face.", "A free film of a compound in the phase monoclinic (P2₁/c) with (010) faces, 6 layers of cations thick, at +3% biaxial strain, bare. What changes is the compound."], "method": "Plane-wave PAW DFT in VASP 6.6.1, with static nuclei and a 600 eV cutoff, on a neutral periodic film of Hf12O24 with 14 Å of vacuum and a dipole correction. It was cut from the crystal's r²SCAN+rVV10 structure (indexed on a cell of 5.087, 5.183 and 5.249 Å at 90.0°, 99.3° and 90.0°), with a face of 5.239 × 5.406 Å at 80.7°. Energies are on a 2×2 k-mesh that is shifted off Γ. Levels are on a 2×2 one with Γ, which can miss a band's edge, and so are HSE06's energies, as differences from r²SCAN+rVV10's. One-shot HSE06 is HSE06's energy and levels on r²SCAN+rVV10's orbitals, without self-consistency. There is no vibrational energy, substrate or electrode. The learned potential PET-MAD, with an electrostatic term of ours, relaxed 187 arrangements of a face on 1 cut between the layers of cations, with the inside held, and then 34 whole films. It also relaxed 20 starts made from the forms that like films take at another thickness or strain, in a smaller cell or in a like compound. With steps from PET-MAD, r²SCAN+rVV10 relaxed 2 structures, and this is the lowest that keeps the phase. The others ended +0.24 eV from it. No larger cell was searched, and no other phase unless this film or a like one fell into it. Every atom was free, with no symmetry. The other functionals' values are single points on that structure and on its crystal's. Quantum ESPRESSO's are from its version 7.5, on PseudoDojo's norm-conserving files at 90 Ry. By our own marks, a film keeps its phase if at most a twentieth of its middle layers' bonds break, as few are new, and as vectors they lie within 0.42 Å of the crystal's on average. A bond that moves by over 1.2 Å counts as broken.", "known_errors": ["r²SCAN+rVV10's bare surface energies, as means over Wulff shapes, against 17 measured on oxides, nearly all by calorimetry on powders: 28% off on average (our mark is 25%), and 7 are too large in size; the changes between them are 79% off (mark 50%), and 37 of 49 go the right way. This missed our marks. The measurements disagree too: monoclinic ZrO2 has 3.45 J/m² by its heat of solution (Radha et al., 2009), and 1.93 by that of adsorbing water (Drazin and Castro, 2015).", "r²SCAN+rVV10's shifts of the outer atoms, against 18 from diffraction on TiO2, Al2O3, MgO and ZnO: 64% off on average (our mark is 40%), and 12 are too large in size; 16 of 18 have the right sign. This missed our marks.", "The crystals' ionisation energies in HSE06, one-shot or self-consistent, against 9 from photoemission on oxides and GaN: 7% off on average (our mark is 10%), and 3 are too large in size; the changes between them are 71% off (mark 50%), and 24 of 27 go the right way. This missed our marks.", "A search with twice the effort, from another seed, found a lower form, by over 0.02 J/m², in 0 of 40 bare films that keep their phase. The largest gain was 0.00 J/m², or 0% of their mean surface energy.", "The records give the forms so found, but a film with no such start may have missed as much.", "In PBEsol, Quantum ESPRESSO's energies for each area differ from VASP's by 1.1% on average, in 82 of our bare films.", "On average over the 348 of our bare HfO2 films that had both, one-shot HSE06 differs from self-consistent HSE06 by 0.3% in the energy for each area, +0.05 eV (+0.6%) in the ionisation energy and +0.13 eV (+2.5%) in the gap.", "Another code, our DFT code, with its own PAW files, puts the polar, antipolar and tetragonal crystals' r²SCAN+rVV10 energies over the monoclinic's within 2.1 meV per cation of VASP's, and within 3.5%."], "thickness_at_the_crystal's_density_nm": 1.51, "r²SCAN+rVV10_phase": "Of the 42 bonds that its middle has as cut, it has broken 2, and it has made 0 new. As vectors they lie 0.34 Å from the crystal's. The coordination there is 6.5. So it keeps its phase.", "energies": {"about": "The film's energy over that of its crystal under the same strain, for the area of its two faces, so it's their mean.", "surface_energy_J_per_m2": {"r²SCAN+rVV10": 1.972, "r²SCAN": 1.753, "PBEsol": 1.651, "LDA": 1.922, "one-shot HSE06": 1.653, "HSE06": 1.653, "PBEsol in Quantum ESPRESSO": 1.68, "spread_as_percent_of_the_main_value": 16}, "the_compound's_usual_phase": "monoclinic (P2₁/c)", "the_film's_energy_over_that_phase's_crystal_meV_per_cation": {"r²SCAN+rVV10": 624.2, "r²SCAN": 548.3, "PBEsol": 529.5, "LDA": 640.4, "one-shot HSE06": 521.4, "HSE06": 521.2}, "its_own_crystal's_part_of_that_meV_per_cation": {"r²SCAN+rVV10": 50.8, "r²SCAN": 38.6, "PBEsol": 49.4, "LDA": 81.5, "one-shot HSE06": 40.8, "HSE06": 40.5}}, "r²SCAN+rVV10_stress": {"about": "The film's stress beyond its crystal's, as the mean of its two faces. It's positive where a face would shrink, and x is along the cell's first axis.", "surface_stress_N_per_m": {"xx": 2.72, "yy": 9.04, "xy": -0.23}, "the_crystal's_own_GPa": {"xx": 9.45, "yy": 7.59, "xy": -1.23}}, "levels_eV": {"the_top's_vacuum_over_the_bottom's": {"r²SCAN+rVV10": 0.0, "r²SCAN": 0.0, "PBEsol": 0.0, "LDA": 0.0, "HSE06": 0.0}, "about_the_edges": "Against the vacuum beside each face. The film's own edges are its last filled and first empty levels, wherever in the film they lie. The crystal's edges are those of the bulk, placed by the mean potential at the middle layers' cations, so they leave out surface states and confinement.", "the_film's_own_edges": {"r²SCAN+rVV10": {"top": {"ionisation_energy": 8.0, "electron_affinity": 3.84}, "bottom": {"ionisation_energy": 8.01, "electron_affinity": 3.84}, "gap": 4.17}, "one-shot HSE06": {"top": {"ionisation_energy": 8.78, "electron_affinity": 3.35}, "bottom": {"ionisation_energy": 8.78, "electron_affinity": 3.35}, "gap": 5.43}, "HSE06": {"top": {"ionisation_energy": 8.76, "electron_affinity": 3.45}, "bottom": {"ionisation_energy": 8.76, "electron_affinity": 3.45}, "gap": 5.31}}, "the_crystal's_edges": {"r²SCAN+rVV10": {"top": {"ionisation_energy": 8.24, "electron_affinity": 3.58}, "bottom": {"ionisation_energy": 8.25, "electron_affinity": 3.58}, "gap": 4.67}, "one-shot HSE06": {"top": {"ionisation_energy": 8.98, "electron_affinity": 3.1}, "bottom": {"ionisation_energy": 8.98, "electron_affinity": 3.1}, "gap": 5.88}, "HSE06": {"top": {"ionisation_energy": 8.99, "electron_affinity": 3.22}, "bottom": {"ionisation_energy": 8.99, "electron_affinity": 3.22}, "gap": 5.77}}}, "r²SCAN+rVV10_structure": {"about": "Coordinations are Hoppe's effective ones, with their weighted bond lengths. An anion's charge is Bader's, with its hydrogens'. A face's anions are those down to 1.2 Å under its outer layer of cations.", "space_group_within_0.05_A": "Pc", "its_cut_leaves_two_like_faces": true, "the_crystal": {"coordination": 6.6, "bond_A": 2.136, "bader_charge_e": 2.66, "anions": ["4 O on 3 cations at 2.08 Å, -1.30 e", "4 O on 4 cations at 2.22 Å, -1.36 e"]}, "layers_of_cations_from_the_top": {"coordination": [5.2, 6.5, 6.5, 6.5, 6.5, 5.2], "bond_A": [2.105, 2.151, 2.138, 2.138, 2.151, 2.105], "bader_charge_e": [2.62, 2.65, 2.66, 2.66, 2.65, 2.62]}, "spacings_between_them_A": [2.321, 2.587, 2.509, 2.587, 2.321], "their_changes_from_the_crystal's_percent": [-8.1, 2.4, -0.6, 2.5, -8.1], "each_face's_anions_and_any_foreign_ones_inside": {"top": ["2 O on 2 cations at 2.00 Å, -1.25 e", "2 O on 4 cations at 2.25 Å, -1.38 e"], "bottom": ["2 O on 2 cations at 2.00 Å, -1.25 e", "2 O on 4 cations at 2.25 Å, -1.38 e"]}, "cell_A": [[5.239, 0.0, 0.0], [0.874, 5.335, 0.0], [0.0, 0.0, 28.4]], "fractional_positions": {"O": "0.9953 0.9982 0.7527; 0.4921 0.5028 0.7525; 0.4938 0.9994 0.6906; 0.9957 0.5028 0.6905; 0.5094 0.4948 0.6629; 0.9900 0.0191 0.6626; 0.0992 0.6162 0.6031; 0.5300 0.0338 0.5970; 0.6152 0.5622 0.5770; 0.0561 0.1524 0.5769; 0.9324 0.8716 0.5141; 0.4407 0.0466 0.5037; 0.4406 0.5466 0.4963; 0.9324 0.3715 0.4858; 0.0560 0.6521 0.4231; 0.6151 0.0618 0.4230; 0.5299 0.5333 0.4030; 0.0992 0.1158 0.3969; 0.9899 0.5185 0.3374; 0.5093 0.9941 0.3370; 0.9956 0.0020 0.3095; 0.4938 0.4985 0.3094; 0.4917 0.0013 0.2475; 0.9949 0.4968 0.2473", "Hf": "0.7433 0.2486 0.7170; 0.2463 0.7539 0.7169; 0.2355 0.2640 0.6355; 0.7480 0.7419 0.6350; 0.2786 0.8131 0.5514; 0.7267 0.2399 0.5369; 0.7268 0.7397 0.4631; 0.2786 0.3129 0.4486; 0.7479 0.2414 0.3650; 0.2354 0.7635 0.3645; 0.2463 0.2528 0.2831; 0.7432 0.7475 0.2830"}}, "run_times": ["a search of the faces with the learned potential PET-MAD, 2 runs (36 atoms): 107 to 197 s each on 16 vCPUs (AMD EPYC).", "relaxations with the learned potential PET-MAD, 2 runs (36 atoms): 29 to 42 s each on 8 vCPUs (AMD EPYC, Intel Xeon).", "a film's PBEsol single point in Quantum ESPRESSO (36 atoms): 268 s on 16 vCPUs (Intel Xeon).", "a crystal's PBEsol single point in Quantum ESPRESSO, 2 runs (12 atoms): 80 to 82 s each on 8 vCPUs (AMD EPYC)."]}